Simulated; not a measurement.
{"formula": "MgMn2(PO4)2", "space_group": "C2/c", "property": "orbital make-up of the electronic states", "method": {"name": "r²SCAN+U (U = 1.7 eV on Mn), with Löwdin's projections of the states", "program": "our DFT code", "known_error": "In our tests on eleven compounds of Cr to Ni, VASP's U, which acts on other orbitals than our DFT code's, gave the d states 1 to 9 points more of the valence edge, in one made the lowest empty state another band's, and moved the d states' centre up by up to 0.4 eV and the anion's p down by up to 0.6 in the five where those were compared, while another choice of orbitals often changes a share by 10 to 60% of itself."}, "notes": ["Our DFT code projects the states on free atoms' orbitals, made orthogonal by Löwdin's method, and our own script averages over energy, so counts and shares are approximate.", "A shell's centre is the mean energy of the middle 80% of its filled states, over all its element's atoms, and its marks are the means around their 10% and 90% points. Its count includes its share of the bonds, so a formally empty shell has one too.", "What a shell has below the lowest energy that is counted, as in the 2s bands of N, O and F, is left out, so its count can be short.", "Energies are from the valence-band top, and states are counted down to −12 eV. A shell may have gaps between its marks, so its centre is a mean and needn't be a level. Weight in a distant band can pull a mark far out, and the centre too.", "The U lowers the filled states of the shell that it acts on and raises the empty ones, so these figures depend on its size.", "The shares of the highest filled and the lowest empty state are means over any states that are degenerate with them. Those within 0.3 eV can differ, since a flatter band nearby can outweigh that state.", "The remaining notes are on the crystal's structure and ground state.", "In our tests on oxides of divalent Mn or Ni, the gap in r²SCAN with a U was mostly too narrow, by up to 1.8 eV.", "r²SCAN+U can choose the wrong magnetic order, or give one to a crystal that really has none."], "caution": "Some of these results are doubtful; see the notes after them.", "values": {"filled_shells": {"Mn 3d": {"electrons_per_atom": 5.2, "centre_eV": -2.47, "lower_mark_eV": -5.1, "upper_mark_eV": -0.6}, "P 3p": {"electrons_per_atom": 1.0, "centre_eV": -6.43, "lower_mark_eV": -7.3, "upper_mark_eV": -3.7}, "O 2p": {"electrons_per_atom": 5.1, "centre_eV": -4.19, "lower_mark_eV": -7.4, "upper_mark_eV": -1.7}}, "shares_within_0.3_eV_of_the_valence_band_top_percent": {"Mn 3d": 51, "O 2p": 44, "P 3p": 1, "the rest": 4}, "shares_within_0.3_eV_of_the_conduction_band_bottom_percent": {"Mn 3d": 13, "O 2p": 3, "P 3p": 1, "the rest": 83}, "shares_of_the_highest_filled_state_percent": {"Mn 3d": 49, "O 2p": 47, "the rest": 4}, "shares_of_the_lowest_empty_state_percent": {"Mn 3d": 9, "O 2p": 2, "the rest": 89}}, "structure": {"cell": {"a": 15.958, "b": 4.908, "c": 17.162, "beta": 115.89}, "sites": [["Mg", "8f", 0.2381, 0.0783, 0.165], ["Mn", "4a", 0, 0, 0], ["Mn", "4e", 0, 0.6857, 0.25], ["Mn", "8f", 0.1328, 0.433, 0.9618], ["P", "8f", 0.1016, 0.469, 0.6331], ["P", "8f", 0.1579, 0.0517, 0.3789], ["O", "8f", 0.0123, 0.4733, 0.6466], ["O", "8f", 0.0793, 0.3486, 0.0528], ["O", "8f", 0.1082, 0.054, 0.7866], ["O", "8f", 0.1025, -0.0101, 0.9329], ["O", "8f", 0.1224, 0.1783, 0.6121], ["O", "8f", 0.187, 0.4151, 0.211], ["O", "8f", 0.1821, 0.358, 0.3817], ["O", "8f", 0.2472, 0.1245, 0.9215]], "relaxed_in": "r²SCAN+U (U = 1.7 eV on Mn)", "starting_structure": "a calculated one from the Materials Project"}, "ground_state": {"method": "r²SCAN+U", "program": "our DFT code", "energy_above_hull_meV_per_atom": 36, "magnetic_order": "antiferromagnetic"}, "notes_on_the_results": {"notes": ["The rest of the states lies in shells that aren't named, such as most elements' outer s, or in no orbital, as between the atoms. At the conduction-band bottom it is so large that the named shells are a poor description. Most metals' empty p shells aren't projected on, so their neighbours' counts and shares take in part of that weight."]}, "run_times": {"this_property": ["Our DFT code, r²SCAN+U single point with density of states (104 atoms, 36 k-points, 168-point k-mesh for the density of states, spin-polarised): 25 min on 32 vCPUs (Intel Xeon)."]}}